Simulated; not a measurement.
{"formula": "Al11O15N", "space_group": "P1", "property": "band gap under pressure", "method": {"name": "r²SCAN, from cells of slightly less and more volume with the shape and atoms relaxed, at 0 K", "program": "dft", "known_error": "In our tests of r²SCAN on nine mostly stiff crystals without moments, the gap's dE/d ln V was on average 1.0 eV from the measured one and its dE/dP 7 meV per GPa, though a soft crystal's error per GPa can be many times that."}, "notes": ["The remaining notes are on the crystal's structure and ground state.", "The gap in r²SCAN is typically 20 to 30% too narrow, by our tests."], "structure": {"cell": {"a": 5.58, "b": 5.642, "c": 7.872, "alpha": 89.85, "beta": 88.84, "gamma": 89.77}, "sites": [["Al", "1a", 0, 0, 0], ["Al", "1a", 0.0009, 0.4875, 0.0002], ["Al", "1a", 0.0145, 0.2455, 0.6168], ["Al", "1a", 0.0311, 0.7396, 0.3555], ["Al", "1a", 0.2668, 0.2421, 0.2382], ["Al", "1a", 0.2721, 0.7498, 0.7372], ["Al", "1a", 0.5007, 0.745, 0.1191], ["Al", "1a", 0.5196, 0.236, 0.8568], ["Al", "1a", 0.5343, 0.002, 0.4844], ["Al", "1a", 0.5328, 0.4884, 0.4743], ["Al", "1a", 0.7596, 0.7499, 0.738], ["O", "1a", 0.0163, 0.9745, 0.7453], ["O", "1a", 0.0171, 0.5157, 0.7461], ["O", "1a", 0.035, 0.4869, 0.2278], ["O", "1a", 0.0365, 0.9951, 0.2283], ["O", "1a", 0.242, 0.7405, 0.978], ["O", "1a", 0.2484, 0.2436, 0.9927], ["O", "1a", 0.2812, 0.2465, 0.4818], ["O", "1a", 0.283, 0.7342, 0.4968], ["O", "1a", 0.497, 0.4889, 0.245], ["O", "1a", 0.4975, 0.9958, 0.2508], ["O", "1a", 0.5161, 0.5079, 0.7297], ["O", "1a", 0.7531, 0.2488, 0.4987], ["O", "1a", 0.7619, 0.7383, 0.4896], ["O", "1a", 0.7754, 0.7425, 0.9853], ["O", "1a", 0.7877, 0.2458, 0.972], ["N", "1a", 0.5149, 0.9737, 0.727]], "relaxed_in": "r²SCAN", "starting_structure": "a calculated one from the Materials Project"}, "values": {"gap_slope_with_pressure_meV_per_GPa": 40.9, "gap_slope_with_log_volume_eV": -8.98, "least_direct_gap_slope_with_log_volume_eV": null, "hydrostatic_bulk_modulus_GPa": 220}, "ground_state": {"method": "r²SCAN", "program": "dft", "energy_above_hull_meV_per_atom": 53, "band_gap_eV": 5.05, "magnetic_order": "none"}, "notes_on_the_results": {"notes": ["With 2% less and more volume (steps of 0.02 in ln V), and the shape and atoms relaxed, the pressure changes by +4.56 and −4.22 GPa, which is a bulk modulus of 220 GPa. Each 1% of volume changes a by 0.34%, b by 0.32% and c by 0.34%, and the angles too.", "The r²SCAN gap changes by +181 meV when squeezed and by −178 meV when stretched, so dE/d ln V is −8.98 eV and dE/dP is 40.9 meV per GPa.", "The least direct gap is given no slope, since the cell folds the bands of a smaller one."]}, "run_times": {"this_property": ["r²SCAN relaxation in a fixed cell, 9 runs (27 atoms, 150 k-points): from 26 s (2 steps) to 2.1 min (4 steps) on 16 vCPUs (AMD EPYC), summing to 8.0 min.", "r²SCAN single point with band energies, 3 runs (27 atoms, 36 k-points): from 13 s (bands at 62 k-points) to 17 s (bands at 82 k-points) on 16 vCPUs (AMD EPYC), summing to 44 s.", "Together these used 2.3 vCPU-hours."]}}